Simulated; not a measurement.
{"formula": "Mg5Zn2In4", "space_group": "Pbam", "property": "plasma frequency and Fermi velocity", "method": {"name": "r²SCAN", "program": "The DFT code and BoltzTraP2 26.3.1", "known_error": "In our tests on 28 metals, its plasma frequencies missed the measured ones by 13% in the median and were mostly too high, most of all in the magnets Fe and FeSn, at 1.7 and 2.6 times the measured."}, "notes": ["BoltzTraP2 interpolated the bands from 3816 irreducible k-points. The sums over the Fermi surface are at 300 K, without spin–orbit coupling. The plasma frequency is Drude's, unscreened. All electrons are taken to have one mean free path λ, which isn't calculated. Correlations that make electrons heavier are left out."], "structure": {"cell": {"a": 8.198, "b": 17.15, "c": 3.305}, "sites": [["Mg", "2a", 0, 0, 0], ["Mg", "4g", 0.1308, 0.4214, 0], ["Mg", "4g", 0.2249, 0.226, 0], ["Zn", "4h", 0.0044, 0.3049, 0.5], ["In", "4h", 0.0763, 0.8525, 0.5], ["In", "4h", 0.209, 0.5693, 0.5]], "relaxed_in": "r²SCAN", "starting_structure": "a calculated one from the Alexandria database"}, "values": {"plasma_frequency_eV": 6.22, "rms_fermi_velocity_1e5_m_per_s": 9.48, "resistivity_times_mean_free_path_1e-16_ohm_m2": 12.9, "lowest_plasma_frequency_eV": 5.16, "highest_plasma_frequency_eV": 7.23, "resistivity_times_mean_free_path_along_best_axis_1e-16_ohm_m2": 10.4, "resistivity_times_mean_free_path_along_worst_axis_1e-16_ohm_m2": 16.9}, "ground_state": {"method": "r²SCAN", "program": "dft", "energy_above_hull_meV_per_atom": 45, "magnetic_order": "none"}, "notes_on_the_results": {"notes": ["The plasma frequency is 7.23 eV along c, 6.09 along a and 5.16 along b, with a root mean square of 6.22. On their own k-mesh, these sums have 0.35 states per eV and atom at the Fermi level.", "The resistivity times λ is 10.4 × 10⁻¹⁶ Ω m² along c, 12.9 along a and 16.9 along b, with a harmonic mean of 12.9."]}, "run_times": {"this_property": ["r²SCAN single point with band energies, 14 runs (22 atoms, 96 k-points): from 36 s (bands at 45 k-points) to 5.2 min (bands at 1,272 k-points) on 16 vCPUs, summing to 28 min.", "BoltzTraP2, band interpolation and Boltzmann transport, 5 runs (22 atoms): from 12 s (12 bands, 45 irreducible k-points) to 30 s (14 bands, 1,480 irreducible k-points) on 4 vCPUs (AMD EPYC), summing to 92 s.", "BoltzTraP2, band interpolation and Boltzmann transport (22 atoms, 14 bands, 3,816 irreducible k-points): 64 s on 32 vCPUs (Intel Xeon).", "Together these used 8.0 vCPU-hours."]}}